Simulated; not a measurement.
{"material": "amorphous Si₀.₅Ti₀.₅O₁.₂₂N₀.₅₂ on GaN", "family": "amorphous insulators on GaN and silicon carbide", "design": {"channel": "GaN", "host": "Ti", "guest": "Si", "share": 0.5, "nitrogen": 0.3}, "what": "one periodic stack of amorphous Si₀.₅Ti₀.₅O₁.₂₂N₀.₅₂ and GaN(0001), with two interfaces", "formula": "Ga120Ti22H18N146O58Si22", "method": "Quenched from the melt with the learned potential PET-MAD, and partly relaxed in r²SCAN with the channel's inner planes held. The barriers use this stack's line-up, HSE06 edges for the channel, and dielectric-dependent PBE0 edges for the vibrating glass. The channel is two mirrored halves, whose backs are capped with hydrogen and face each other across a gap.", "check_against_measurements": {"summary": "Barriers for holes were compared with 18 photoemission values from three groups, mostly of simple oxides on GaN. A change of insulator within one group's values was 0.63 eV off, against 1.03 eV for predicting no change, but among the metal oxides alone it was hardly better than predicting no change. Barriers for electrons failed the same check (1.6 eV off, no better than no change), and oxynitrides, the interface's own dipole and the other properties are unchecked.", "properties": {"barrier for holes": {"bar": "missed, with an error in a change of 0.63 eV, where 0.5 was allowed and predicting no change gives 1.03", "least_change_taken_as_resolved": "0.65 eV"}}, "failed": {"barrier for electrons": "an error in a change of 1.63 eV, against a bar of 0.50 and 1.60 for predicting no change"}}, "known_limit": "Against 12 measured cases on GaN and SiC, ten of this method's conduction edges were within about 0.8 eV, as often high as low. MgO's was about 3 eV too low, and that of an oxide of Al and Ti 1.5 eV too high. So a change in the barrier for electrons between insulators was no better than predicting none.", "caveats": ["By our own rule, a cell is partly crystallised if its cations' strongest Bragg peak is over half a perfect crystal's. Glassy ones have 0.15 to 0.4 of it, and some lie between.", "The hybrid's gaps of these glasses can miss those of real films by about 2 eV either way. Silica's is 9.9 eV against a measured 8.9 (Afanas'ev and Stesmans, 2000), and MgO's barriers on GaN are 2.3 eV for holes and 0.1 for electrons, against a measured 1.2 and 2.8 (Supardan and colleagues, 2019)."], "against_photoemission": "This very pair wasn't compared. In the check's SiO₂ on GaN, the barrier for holes is within 0.1 eV of the median of 2 series of measurements (whose values span 1.2 eV). In the check's TiO₂ on GaN, the insulator's conduction edge over the channel's valence edge is 0.53 eV above one group's measured value, and the barrier for holes is 0.34 eV above one group's measured value. Nitrogen moves the valence edge, and this design may miss by another amount.", "quench_ps": 13.8, "partly_crystallised": false, "strongest_bragg_peak_of_the_cations": 0.212, "barriers_ev": {"electrons": 1.858, "holes": -0.439}, "r2scan_gap_at_one_k_point_ev": 0.867, "largest_force_left_ev_angstrom": 0.118, "structure_from_learned_potential": {"lattice_angstrom": [[9.567, 5.524, 0.0], [-9.567, 5.524, 0.0], [0.0, 0.0, 45.549]], "sites_fractional": [["Ga", 0.0024, 0.5068, 0.6153], ["Ga", 0.1722, 0.8349, 0.6145], ["Ga", 0.0001, 0.0033, 0.6152], ["Ga", 0.1711, 0.3355, 0.6162], ["Ga", 0.3267, 0.6606, 0.6187], ["Ga", 0.3366, 0.165, 0.6167], ["Ga", 0.5037, 0.5058, 0.6131], ["Ga", 0.6703, 0.8374, 0.6164], ["Ga", 0.5026, 0.0141, 0.615], ["Ga", 0.6624, 0.3242, 0.6171], ["Ga", 0.831, 0.6675, 0.6137], ["Ga", 0.8339, 0.1646, 0.6151], ["N", 0.1666, 0.6669, 0.6004], ["N", 0.3316, 0.0012, 0.6003], ["N", 0.1682, 0.1677, 0.6024], ["N", 0.3335, 0.5008, 0.6017], ["N", 0.4974, 0.8364, 0.6057], ["N", 0.5012, 0.3355, 0.6026], ["N", 0.6702, 0.6729, 0.5998], ["N", 0.8364, 0.0008, 0.6006], ["N", 0.6757, 0.1704, 0.5999], ["N", 0.8299, 0.4974, 0.6026], ["N", 0.0015, 0.8354, 0.6037], ["N", 0.0027, 0.3371, 0.6044], ["Ga", 0.1672, 0.6666, 0.5584], ["Ga", 0.3332, 0.0004, 0.5582], ["Ga", 0.1673, 0.167, 0.5591], ["Ga", 0.3329, 0.5005, 0.5588], ["Ga", 0.4992, 0.8333, 0.5603], ["Ga", 0.5003, 0.3331, 0.5592], ["Ga", 0.6672, 0.6679, 0.5578], ["Ga", 0.8334, 0.9997, 0.5583], ["Ga", 0.6679, 0.1674, 0.558], ["Ga", 0.8324, 0.4988, 0.559], ["Ga", 0.0007, 0.834, 0.559], ["Ga", 0.0003, 0.3337, 0.5595], ["N", 0.0, 0.5, 0.5449], ["N", 0.1667, 0.8333, 0.5449], ["N", 0.0, 0.0, 0.5449], ["N", 0.1667, 0.3333, 0.5449], ["N", 0.3333, 0.6667, 0.5449], ["N", 0.3333, 0.1667, 0.5449], ["N", 0.5, 0.5, 0.5449], ["N", 0.6667, 0.8333, 0.5449], ["N", 0.5, 0.0, 0.5449], ["N", 0.6667, 0.3333, 0.5449], ["N", 0.8333, 0.6667, 0.5449], ["N", 0.8333, 0.1667, 0.5449], ["Ga", 0.0, 0.5, 0.5019], ["Ga", 0.1667, 0.8333, 0.5019], ["Ga", 0.0, 0.0, 0.5019], ["Ga", 0.1667, 0.3333, 0.5019], ["Ga", 0.3333, 0.6667, 0.5019], ["Ga", 0.3333, 0.1667, 0.5019], ["Ga", 0.5, 0.5, 0.5019], ["Ga", 0.6667, 0.8333, 0.5019], ["Ga", 0.5, 0.0, 0.5019], ["Ga", 0.6667, 0.3333, 0.5019], ["Ga", 0.8333, 0.6667, 0.5019], ["Ga", 0.8333, 0.1667, 0.5019], ["N", 0.1667, 0.6667, 0.4879], ["N", 0.3333, 1.0, 0.4879], ["N", 0.1667, 0.1667, 0.4879], ["N", 0.3333, 0.5, 0.4879], ["N", 0.5, 0.8333, 0.4879], ["N", 0.5, 0.3333, 0.4879], ["N", 0.6667, 0.6667, 0.4879], ["N", 0.8333, 1.0, 0.4879], ["N", 0.6667, 0.1667, 0.4879], ["N", 0.8333, 0.5, 0.4879], ["N", 0.0, 0.8333, 0.4879], ["N", 1.0, 0.3333, 0.4879], ["Ga", 0.1667, 0.6667, 0.4449], ["Ga", 0.3333, 1.0, 0.4449], ["Ga", 0.1667, 0.1667, 0.4449], ["Ga", 0.3333, 0.5, 0.4449], ["Ga", 0.5, 0.8333, 0.4449], ["Ga", 0.5, 0.3333, 0.4449], ["Ga", 0.6667, 0.6667, 0.4449], ["Ga", 0.8333, 1.0, 0.4449], ["Ga", 0.6667, 0.1667, 0.4449], ["Ga", 0.8333, 0.5, 0.4449], ["Ga", 0.0, 0.8333, 0.4449], ["Ga", 1.0, 0.3333, 0.4449], ["N", 0.0, 0.5, 0.4309], ["N", 0.1667, 0.8333, 0.4309], ["N", 0.0, 0.0, 0.4309], ["N", 0.1667, 0.3333, 0.4309], ["N", 0.3333, 0.6667, 0.4309], ["N", 0.3333, 0.1667, 0.4309], ["N", 0.5, 0.5, 0.4309], ["N", 0.6667, 0.8333, 0.4309], ["N", 0.5, 0.0, 0.4309], ["N", 0.6667, 0.3333, 0.4309], ["N", 0.8333, 0.6667, 0.4309], ["N", 0.8333, 0.1667, 0.4309], ["Ga", 0.0, 0.5, 0.3879], ["Ga", 0.1667, 0.8333, 0.3879], ["Ga", 0.0, 0.0, 0.3879], ["Ga", 0.1667, 0.3333, 0.3879], ["Ga", 0.3333, 0.6667, 0.3879], ["Ga", 0.3333, 0.1667, 0.3879], ["Ga", 0.5, 0.5, 0.3879], ["Ga", 0.6667, 0.8333, 0.3879], ["Ga", 0.5, 0.0, 0.3879], ["Ga", 0.6667, 0.3333, 0.3879], ["Ga", 0.8333, 0.6667, 0.3879], ["Ga", 0.8333, 0.1667, 0.3879], ["N", 0.1667, 0.6667, 0.3739], ["N", 0.3333, 1.0, 0.3739], ["N", 0.1667, 0.1667, 0.3739], ["N", 0.3333, 0.5, 0.3739], ["N", 0.5, 0.8333, 0.3739], ["N", 0.5, 0.3333, 0.3739], ["N", 0.6667, 0.6667, 0.3739], ["N", 0.8333, 1.0, 0.3739], ["N", 0.6667, 0.1667, 0.3739], ["N", 0.8333, 0.5, 0.3739], ["N", 0.0, 0.8333, 0.3739], ["N", 1.0, 0.3333, 0.3739], ["H", 0.3333, 1.0, 0.3515], ["H", 0.1667, 0.1667, 0.3515], ["H", 0.3333, 0.5, 0.3515], ["H", 0.5, 0.8333, 0.3515], ["H", 0.6667, 0.6667, 0.3515], ["H", 0.6667, 0.1667, 0.3515], ["H", 0.8333, 0.5, 0.3515], ["H", 0.0, 0.8333, 0.3515], ["H", 1.0, 0.3333, 0.3515], ["Ga", 0.0014, 0.5101, 0.0006], ["Ga", 0.1715, 0.8388, 0.0008], ["Ga", 0.9972, 0.001, 0.0016], ["Ga", 0.1654, 0.3336, 1.0], ["Ga", 0.335, 0.6749, 0.0018], ["Ga", 0.3372, 0.1671, 0.9989], ["Ga", 0.5004, 0.4968, 0.0009], ["Ga", 0.6656, 0.8339, 0.0029], ["Ga", 0.5065, 0.0047, 0.0032], ["Ga", 0.6716, 0.3347, 0.0016], ["Ga", 0.8357, 0.6751, 0.9966], ["Ga", 0.8359, 0.1714, 0.0021], ["N", 0.1689, 0.6724, 0.0153], ["N", 0.3378, 0.0029, 0.0139], ["N", 0.1685, 0.1674, 0.0131], ["N", 0.3332, 0.5023, 0.0123], ["N", 0.5023, 0.8377, 0.0168], ["N", 0.5013, 0.3314, 0.0151], ["N", 0.6675, 0.6655, 0.0133], ["N", 0.8335, 0.0024, 0.0153], ["N", 0.6708, 0.1697, 0.0161], ["N", 0.8324, 0.507, 0.0137], ["N", 0.0022, 0.8375, 0.0141], ["N", 0.0042, 0.3416, 0.0139], ["Ga", 0.1668, 0.6674, 0.0576], ["Ga", 0.3336, 0.0003, 0.0573], ["Ga", 0.1674, 0.1667, 0.0568], ["Ga", 0.3334, 0.5003, 0.0567], ["Ga", 0.5003, 0.8339, 0.0585], ["Ga", 0.5002, 0.3326, 0.0574], ["Ga", 0.6677, 0.6659, 0.0568], ["Ga", 0.8334, 0.0003, 0.0579], ["Ga", 0.6673, 0.1673, 0.0583], ["Ga", 0.8331, 0.5016, 0.0567], ["Ga", 0.9997, 0.833, 0.057], ["Ga", 0.001, 0.3351, 0.0571], ["N", 0.0, 0.5, 0.0711], ["N", 0.1667, 0.8333, 0.0711], ["N", 0.0, 0.0, 0.0711], ["N", 0.1667, 0.3333, 0.0711], ["N", 0.3333, 0.6667, 0.0711], ["N", 0.3333, 0.1667, 0.0711], ["N", 0.5, 0.5, 0.0711], ["N", 0.6667, 0.8333, 0.0711], ["N", 0.5, 0.0, 0.0711], ["N", 0.6667, 0.3333, 0.0711], ["N", 0.8333, 0.6667, 0.0711], ["N", 0.8333, 0.1667, 0.0711], ["Ga", 0.0, 0.5, 0.114], ["Ga", 0.1667, 0.8333, 0.114], ["Ga", 0.0, 0.0, 0.114], ["Ga", 0.1667, 0.3333, 0.114], ["Ga", 0.3333, 0.6667, 0.114], ["Ga", 0.3333, 0.1667, 0.114], ["Ga", 0.5, 0.5, 0.114], ["Ga", 0.6667, 0.8333, 0.114], ["Ga", 0.5, 0.0, 0.114], ["Ga", 0.6667, 0.3333, 0.114], ["Ga", 0.8333, 0.6667, 0.114], ["Ga", 0.8333, 0.1667, 0.114], ["N", 0.1667, 0.6667, 0.1281], ["N", 0.3333, 1.0, 0.1281], ["N", 0.1667, 0.1667, 0.1281], ["N", 0.3333, 0.5, 0.1281], ["N", 0.5, 0.8333, 0.1281], ["N", 0.5, 0.3333, 0.1281], ["N", 0.6667, 0.6667, 0.1281], ["N", 0.8333, 1.0, 0.1281], ["N", 0.6667, 0.1667, 0.1281], ["N", 0.8333, 0.5, 0.1281], ["N", 0.0, 0.8333, 0.1281], ["N", 1.0, 0.3333, 0.1281], ["Ga", 0.1667, 0.6667, 0.1711], ["Ga", 0.3333, 1.0, 0.1711], ["Ga", 0.1667, 0.1667, 0.1711], ["Ga", 0.3333, 0.5, 0.1711], ["Ga", 0.5, 0.8333, 0.1711], ["Ga", 0.5, 0.3333, 0.1711], ["Ga", 0.6667, 0.6667, 0.1711], ["Ga", 0.8333, 1.0, 0.1711], ["Ga", 0.6667, 0.1667, 0.1711], ["Ga", 0.8333, 0.5, 0.1711], ["Ga", 0.0, 0.8333, 0.1711], ["Ga", 1.0, 0.3333, 0.1711], ["N", 0.0, 0.5, 0.1851], ["N", 0.1667, 0.8333, 0.1851], ["N", 0.0, 0.0, 0.1851], ["N", 0.1667, 0.3333, 0.1851], ["N", 0.3333, 0.6667, 0.1851], ["N", 0.3333, 0.1667, 0.1851], ["N", 0.5, 0.5, 0.1851], ["N", 0.6667, 0.8333, 0.1851], ["N", 0.5, 0.0, 0.1851], ["N", 0.6667, 0.3333, 0.1851], ["N", 0.8333, 0.6667, 0.1851], ["N", 0.8333, 0.1667, 0.1851], ["Ga", 0.0, 0.5, 0.2281], ["Ga", 0.1667, 0.8333, 0.2281], ["Ga", 0.0, 0.0, 0.2281], ["Ga", 0.1667, 0.3333, 0.2281], ["Ga", 0.3333, 0.6667, 0.2281], ["Ga", 0.3333, 0.1667, 0.2281], ["Ga", 0.5, 0.5, 0.2281], ["Ga", 0.6667, 0.8333, 0.2281], ["Ga", 0.5, 0.0, 0.2281], ["Ga", 0.6667, 0.3333, 0.2281], ["Ga", 0.8333, 0.6667, 0.2281], ["Ga", 0.8333, 0.1667, 0.2281], ["N", 0.1667, 0.6667, 0.2421], ["N", 0.3333, 1.0, 0.2421], ["N", 0.1667, 0.1667, 0.2421], ["N", 0.3333, 0.5, 0.2421], ["N", 0.5, 0.8333, 0.2421], ["N", 0.5, 0.3333, 0.2421], ["N", 0.6667, 0.6667, 0.2421], ["N", 0.8333, 1.0, 0.2421], ["N", 0.6667, 0.1667, 0.2421], ["N", 0.8333, 0.5, 0.2421], ["N", 0.0, 0.8333, 0.2421], ["N", 1.0, 0.3333, 0.2421], ["H", 0.3333, 1.0, 0.2645], ["H", 0.1667, 0.1667, 0.2645], ["H", 0.3333, 0.5, 0.2645], ["H", 0.5, 0.8333, 0.2645], ["H", 0.6667, 0.6667, 0.2645], ["H", 0.6667, 0.1667, 0.2645], ["H", 0.8333, 0.5, 0.2645], ["H", 0.0, 0.8333, 0.2645], ["H", 1.0, 0.3333, 0.2645], ["Ti", 0.5219, 0.2468, 0.6766], ["O", 0.7275, 0.7749, 0.7572], ["Si", 0.2232, 0.4665, 0.6811], ["O", 0.6317, 0.8179, 0.9635], ["N", 0.2441, 0.1807, 0.908], ["O", 0.53, 0.5493, 0.6517], ["O", 0.9659, 0.0041, 0.763], ["O", 0.3961, 0.9855, 0.8252], ["N", 0.4481, 0.7372, 0.7591], ["Ti", 0.6361, 0.1372, 0.8699], ["O", 0.806, 0.6529, 0.6577], ["O", 0.2731, 0.2046, 0.762], ["O", 0.1654, 0.9445, 0.798], ["Si", 0.2309, 0.5171, 0.88], ["O", 0.5613, 0.6275, 0.8], ["O", 0.283, 0.4634, 0.8516], ["Si", 0.6909, 0.1727, 0.9462], ["Ti", 0.0313, 0.6474, 0.7349], ["Si", 0.5201, 0.3166, 0.9484], ["O", 0.5282, 0.3715, 0.9149], ["O", 0.0363, 0.2816, 0.7457], ["Si", 0.9728, 0.1686, 0.9459], ["N", 0.841, 0.2491, 0.7918], ["N", 0.2147, 0.0996, 0.8483], ["O", 0.9525, 0.0118, 0.9589], ["O", 0.8097, 0.259, 0.7156], ["Ti", 0.3527, 0.82, 0.7312], ["O", 0.0095, 0.5704, 0.963], ["N", 0.0508, 0.441, 0.8831], ["Si", 0.8996, 0.8692, 0.9348], ["O", 0.7843, 0.0353, 0.8689], ["O", 0.8322, 0.5037, 0.8804], ["O", 0.064, 0.4095, 0.6945], ["O", 0.373, 0.7445, 0.8167], ["Si", 0.1669, 0.1651, 0.6737], ["O", 0.881, 0.5686, 0.7069], ["O", 0.1839, 0.3186, 0.6594], ["Ti", 0.9373, 0.2558, 0.8769], ["O", 0.9492, 0.939, 0.8577], ["O", 0.3369, 0.9467, 0.9075], ["Si", 0.844, 0.5375, 0.6731], ["O", 0.0025, 0.046, 0.6596], ["O", 0.479, 0.4351, 0.9617], ["O", 0.0554, 0.7506, 0.8501], ["Ti", 0.0574, 0.8944, 0.8315], ["Ti", 0.5285, 0.3939, 0.7811], ["O", 0.8049, 0.1188, 0.654], ["O", 0.6178, 0.5329, 0.8583], ["N", 0.6456, 0.9794, 0.8133], ["N", 0.1801, 0.7097, 0.7071], ["Ti", 0.1061, 0.1592, 0.7456], ["Ti", 0.6671, 0.0704, 0.7179], ["Si", 0.4789, 0.8989, 0.8287], ["Si", 0.9703, 0.3513, 0.7239], ["Si", 0.0204, 0.7041, 0.947], ["O", 0.6322, 0.6263, 0.702], ["Ti", 0.0384, 0.3822, 0.7868], ["N", 0.4009, 0.3109, 0.8139], ["O", 0.1343, 0.2854, 0.9581], ["O", 0.974, 0.1646, 0.9111], ["Si", 0.3811, 0.8389, 0.892], ["O", 0.2071, 0.8295, 0.6536], ["N", 0.3082, 0.9764, 0.743], ["Si", 0.3136, 0.6811, 0.7839], ["N", 0.21, 0.7377, 0.7676], ["N", 0.1718, 0.1412, 0.7095], ["O", 0.0667, 0.2218, 0.8586], ["Si", 0.6642, 0.672, 0.6682], ["O", 0.7119, 0.3883, 0.662], ["N", 0.2555, 0.682, 0.8821], ["O", 0.1605, 0.8556, 0.9592], ["N", 0.6688, 0.784, 0.8507], ["Si", 0.1768, 0.8736, 0.7677], ["Si", 0.8872, 0.8375, 0.7695], ["Si", 0.8266, 0.0022, 0.6707], ["O", 0.7737, 0.8499, 0.9141], ["O", 0.9925, 0.4713, 0.7486], ["Ti", 0.093, 0.0889, 0.878], ["O", 0.3568, 0.739, 0.9638], ["Ti", 0.7906, 0.9378, 0.8311], ["N", 0.9994, 0.782, 0.7556], ["O", 0.5361, 0.1511, 0.7041], ["N", 0.8814, 0.7299, 0.9554], ["Ti", 0.6433, 0.4186, 0.8803], ["O", 0.6033, 0.2042, 0.8052], ["N", 0.3593, 0.1667, 0.9565], ["O", 0.9898, 0.4844, 0.8131], ["O", 0.7098, 0.49, 0.8048], ["O", 0.5032, 0.9095, 0.7071], ["N", 0.8651, 0.8184, 0.8085], ["Ti", 0.4088, 0.1577, 0.8317], ["O", 0.1023, 0.2625, 0.8025], ["Ti", 0.693, 0.6371, 0.8237], ["N", 0.6542, 0.2965, 0.96], ["Ti", 0.3056, 0.3357, 0.9292], ["O", 0.2281, 0.515, 0.7873], ["Si", 0.1667, 0.6857, 0.6702], ["O", 0.518, 0.1494, 0.6431], ["N", 0.8008, 0.2673, 0.8528], ["Ti", 0.0345, 0.6148, 0.8783], ["Ti", 0.2451, 0.0224, 0.9279], ["O", 0.5002, 0.8288, 0.9155], ["N", 0.5364, 0.2313, 0.8641], ["O", 0.2989, 0.1615, 0.6576], ["O", 0.046, 0.9387, 0.9153], ["Si", 0.5598, 0.6738, 0.7644], ["Si", 0.5097, 0.8411, 0.9512], ["O", 0.6873, 0.1638, 0.9107], ["Ti", 0.8033, 0.3645, 0.8164], ["N", 0.5099, 0.5095, 0.7515], ["Si", 0.6741, 0.1161, 0.7903], ["N", 0.5114, 0.9183, 0.8665], ["O", 0.5547, 0.0111, 0.96], ["O", 0.0452, 0.6969, 0.9126], ["O", 0.4686, 0.3437, 0.7031], ["N", 0.7197, 0.8379, 0.6569], ["O", 0.5289, 0.2713, 0.7563], ["N", 0.245, 0.5969, 0.6566], ["N", 0.8406, 0.1855, 0.9603], ["O", 0.7989, 0.0137, 0.705], ["Si", 0.4788, 0.4936, 0.7144], ["O", 0.2947, 0.4685, 0.9084], ["Ti", 0.2333, 0.3012, 0.8297], ["Ti", 0.3674, 0.164, 0.7341], ["Ti", 0.6631, 0.8693, 0.8846], ["O", 0.9923, 0.5705, 0.6566], ["O", 0.6344, 0.0573, 0.7567], ["N", 0.3396, 0.5014, 0.7058]]}, "structure_after_r2scan": {"lattice_angstrom": [[9.567, 5.524, 0.0], [-9.567, 5.524, 0.0], [0.0, 0.0, 45.549]], "sites_fractional": [["Ga", 1.0, 0.5019, 0.6155], ["Ga", 0.1694, 0.8294, 0.6151], ["Ga", 0.9988, 0.9994, 0.6162], ["Ga", 0.1691, 0.33, 0.617], ["Ga", 0.3226, 0.6536, 0.6191], ["Ga", 0.3348, 0.1589, 0.6174], ["Ga", 0.5009, 0.5018, 0.6131], ["Ga", 0.6691, 0.8324, 0.6161], ["Ga", 0.5, 0.008, 0.615], ["Ga", 0.6593, 0.3183, 0.6181], ["Ga", 0.8278, 0.6623, 0.6141], ["Ga", 0.8325, 0.1602, 0.6151], ["N", 0.1644, 0.6625, 0.6004], ["N", 0.3281, 0.9953, 0.6003], ["N", 0.1665, 0.1632, 0.6027], ["N", 0.33, 0.4953, 0.6015], ["N", 0.4952, 0.8309, 0.6056], ["N", 0.4986, 0.3307, 0.603], ["N", 0.6683, 0.668, 0.5995], ["N", 0.8359, 0.9968, 0.6005], ["N", 0.674, 0.166, 0.6], ["N", 0.8281, 0.4939, 0.6024], ["N", 0.999, 0.8312, 0.604], ["N", 0.0016, 0.3328, 0.6042], ["Ga", 0.1669, 0.6662, 0.5587], ["Ga", 0.3326, 0.9998, 0.5584], ["Ga", 0.167, 0.1664, 0.5596], ["Ga", 0.3323, 0.4998, 0.5591], ["Ga", 0.4986, 0.8326, 0.5605], ["Ga", 0.5001, 0.3325, 0.5597], ["Ga", 0.6672, 0.6674, 0.5579], ["Ga", 0.8337, 0.9995, 0.5585], ["Ga", 0.6679, 0.1674, 0.5583], ["Ga", 0.8321, 0.4984, 0.5594], ["Ga", 0.0002, 0.8336, 0.5596], ["Ga", 0.0004, 0.3335, 0.5598], ["N", 0.0, 0.5, 0.5449], ["N", 0.1667, 0.8333, 0.5449], ["N", 0.0, 0.0, 0.5449], ["N", 0.1667, 0.3333, 0.5449], ["N", 0.3333, 0.6667, 0.5449], ["N", 0.3333, 0.1667, 0.5449], ["N", 0.5, 0.5, 0.5449], ["N", 0.6667, 0.8333, 0.5449], ["N", 0.5, 0.0, 0.5449], ["N", 0.6667, 0.3333, 0.5449], ["N", 0.8333, 0.6667, 0.5449], ["N", 0.8333, 0.1667, 0.5449], ["Ga", 0.0, 0.5, 0.5019], ["Ga", 0.1667, 0.8333, 0.5019], ["Ga", 0.0, 0.0, 0.5019], ["Ga", 0.1667, 0.3333, 0.5019], ["Ga", 0.3333, 0.6667, 0.5019], ["Ga", 0.3333, 0.1667, 0.5019], ["Ga", 0.5, 0.5, 0.5019], ["Ga", 0.6667, 0.8333, 0.5019], ["Ga", 0.5, 0.0, 0.5019], ["Ga", 0.6667, 0.3333, 0.5019], ["Ga", 0.8333, 0.6667, 0.5019], ["Ga", 0.8333, 0.1667, 0.5019], ["N", 0.1667, 0.6667, 0.4879], ["N", 0.3333, 1.0, 0.4879], ["N", 0.1667, 0.1667, 0.4879], ["N", 0.3333, 0.5, 0.4879], ["N", 0.5, 0.8333, 0.4879], ["N", 0.5, 0.3333, 0.4879], ["N", 0.6667, 0.6667, 0.4879], ["N", 0.8333, 1.0, 0.4879], ["N", 0.6667, 0.1667, 0.4879], ["N", 0.8333, 0.5, 0.4879], ["N", 0.0, 0.8333, 0.4879], ["N", 1.0, 0.3333, 0.4879], ["Ga", 0.1667, 0.6667, 0.4449], ["Ga", 0.3333, 1.0, 0.4449], ["Ga", 0.1667, 0.1667, 0.4449], ["Ga", 0.3333, 0.5, 0.4449], ["Ga", 0.5, 0.8333, 0.4449], ["Ga", 0.5, 0.3333, 0.4449], ["Ga", 0.6667, 0.6667, 0.4449], ["Ga", 0.8333, 1.0, 0.4449], ["Ga", 0.6667, 0.1667, 0.4449], ["Ga", 0.8333, 0.5, 0.4449], ["Ga", 0.0, 0.8333, 0.4449], ["Ga", 1.0, 0.3333, 0.4449], ["N", 0.0, 0.5, 0.4309], ["N", 0.1667, 0.8333, 0.4309], ["N", 0.0, 0.0, 0.4309], ["N", 0.1667, 0.3333, 0.4309], ["N", 0.3333, 0.6667, 0.4309], ["N", 0.3333, 0.1667, 0.4309], ["N", 0.5, 0.5, 0.4309], ["N", 0.6667, 0.8333, 0.4309], ["N", 0.5, 0.0, 0.4309], ["N", 0.6667, 0.3333, 0.4309], ["N", 0.8333, 0.6667, 0.4309], ["N", 0.8333, 0.1667, 0.4309], ["Ga", 0.0, 0.5, 0.3879], ["Ga", 0.1667, 0.8333, 0.3879], ["Ga", 0.0, 0.0, 0.3879], ["Ga", 0.1667, 0.3333, 0.3879], ["Ga", 0.3333, 0.6667, 0.3879], ["Ga", 0.3333, 0.1667, 0.3879], ["Ga", 0.5, 0.5, 0.3879], ["Ga", 0.6667, 0.8333, 0.3879], ["Ga", 0.5, 0.0, 0.3879], ["Ga", 0.6667, 0.3333, 0.3879], ["Ga", 0.8333, 0.6667, 0.3879], ["Ga", 0.8333, 0.1667, 0.3879], ["N", 0.1667, 0.6667, 0.3739], ["N", 0.3333, 1.0, 0.3739], ["N", 0.1667, 0.1667, 0.3739], ["N", 0.3333, 0.5, 0.3739], ["N", 0.5, 0.8333, 0.3739], ["N", 0.5, 0.3333, 0.3739], ["N", 0.6667, 0.6667, 0.3739], ["N", 0.8333, 1.0, 0.3739], ["N", 0.6667, 0.1667, 0.3739], ["N", 0.8333, 0.5, 0.3739], ["N", 0.0, 0.8333, 0.3739], ["N", 1.0, 0.3333, 0.3739], ["H", 0.3333, 1.0, 0.3515], ["H", 0.1667, 0.1667, 0.3515], ["H", 0.3333, 0.5, 0.3515], ["H", 0.5, 0.8333, 0.3515], ["H", 0.6667, 0.6667, 0.3515], ["H", 0.6667, 0.1667, 0.3515], ["H", 0.8333, 0.5, 0.3515], ["H", 0.0, 0.8333, 0.3515], ["H", 1.0, 0.3333, 0.3515], ["Ga", 0.0002, 0.5098, 0.0003], ["Ga", 0.1704, 0.8385, 0.0001], ["Ga", 0.9958, 0.0005, 0.0001], ["Ga", 0.1634, 0.3321, 0.9984], ["Ga", 0.3337, 0.6738, 0.0013], ["Ga", 0.3341, 0.1659, 0.9981], ["Ga", 0.5001, 0.496, 0.0003], ["Ga", 0.6643, 0.8331, 0.0021], ["Ga", 0.5055, 0.0039, 0.0025], ["Ga", 0.6696, 0.3332, 0.0008], ["Ga", 0.8348, 0.6753, 0.9961], ["Ga", 0.8349, 0.1708, 0.0005], ["N", 0.1683, 0.6724, 0.0152], ["N", 0.3371, 0.0027, 0.0136], ["N", 0.1661, 0.1667, 0.0127], ["N", 0.3317, 0.5006, 0.0119], ["N", 0.5013, 0.8371, 0.0165], ["N", 0.4995, 0.3298, 0.015], ["N", 0.6667, 0.6656, 0.0132], ["N", 0.8329, 0.0021, 0.0145], ["N", 0.6706, 0.1688, 0.0157], ["N", 0.8306, 0.5062, 0.0135], ["N", 0.0016, 0.8382, 0.0138], ["N", 0.003, 0.3408, 0.0133], ["Ga", 0.1668, 0.6676, 0.0573], ["Ga", 0.3335, 0.0004, 0.0569], ["Ga", 0.1669, 0.1665, 0.0563], ["Ga", 0.3329, 0.4998, 0.0562], ["Ga", 0.5002, 0.8339, 0.0582], ["Ga", 0.4999, 0.3322, 0.0571], ["Ga", 0.6676, 0.6659, 0.0565], ["Ga", 0.8334, 0.0004, 0.0572], ["Ga", 0.6674, 0.1672, 0.0578], ["Ga", 0.8326, 0.5015, 0.0563], ["Ga", 0.9996, 0.8335, 0.0566], ["Ga", 0.0009, 0.335, 0.0565], ["N", 0.0, 0.5, 0.0711], ["N", 0.1667, 0.8333, 0.0711], ["N", 0.0, 0.0, 0.0711], ["N", 0.1667, 0.3333, 0.0711], ["N", 0.3333, 0.6667, 0.0711], ["N", 0.3333, 0.1667, 0.0711], ["N", 0.5, 0.5, 0.0711], ["N", 0.6667, 0.8333, 0.0711], ["N", 0.5, 0.0, 0.0711], ["N", 0.6667, 0.3333, 0.0711], ["N", 0.8333, 0.6667, 0.0711], ["N", 0.8333, 0.1667, 0.0711], ["Ga", 0.0, 0.5, 0.114], ["Ga", 0.1667, 0.8333, 0.114], ["Ga", 0.0, 0.0, 0.114], ["Ga", 0.1667, 0.3333, 0.114], ["Ga", 0.3333, 0.6667, 0.114], ["Ga", 0.3333, 0.1667, 0.114], ["Ga", 0.5, 0.5, 0.114], ["Ga", 0.6667, 0.8333, 0.114], ["Ga", 0.5, 0.0, 0.114], ["Ga", 0.6667, 0.3333, 0.114], ["Ga", 0.8333, 0.6667, 0.114], ["Ga", 0.8333, 0.1667, 0.114], ["N", 0.1667, 0.6667, 0.1281], ["N", 0.3333, 1.0, 0.1281], ["N", 0.1667, 0.1667, 0.1281], ["N", 0.3333, 0.5, 0.1281], ["N", 0.5, 0.8333, 0.1281], ["N", 0.5, 0.3333, 0.1281], ["N", 0.6667, 0.6667, 0.1281], ["N", 0.8333, 1.0, 0.1281], ["N", 0.6667, 0.1667, 0.1281], ["N", 0.8333, 0.5, 0.1281], ["N", 0.0, 0.8333, 0.1281], ["N", 1.0, 0.3333, 0.1281], ["Ga", 0.1667, 0.6667, 0.1711], ["Ga", 0.3333, 1.0, 0.1711], ["Ga", 0.1667, 0.1667, 0.1711], ["Ga", 0.3333, 0.5, 0.1711], ["Ga", 0.5, 0.8333, 0.1711], ["Ga", 0.5, 0.3333, 0.1711], ["Ga", 0.6667, 0.6667, 0.1711], ["Ga", 0.8333, 1.0, 0.1711], ["Ga", 0.6667, 0.1667, 0.1711], ["Ga", 0.8333, 0.5, 0.1711], ["Ga", 0.0, 0.8333, 0.1711], ["Ga", 1.0, 0.3333, 0.1711], ["N", 0.0, 0.5, 0.1851], ["N", 0.1667, 0.8333, 0.1851], ["N", 0.0, 0.0, 0.1851], ["N", 0.1667, 0.3333, 0.1851], ["N", 0.3333, 0.6667, 0.1851], ["N", 0.3333, 0.1667, 0.1851], ["N", 0.5, 0.5, 0.1851], ["N", 0.6667, 0.8333, 0.1851], ["N", 0.5, 0.0, 0.1851], ["N", 0.6667, 0.3333, 0.1851], ["N", 0.8333, 0.6667, 0.1851], ["N", 0.8333, 0.1667, 0.1851], ["Ga", 0.0, 0.5, 0.2281], ["Ga", 0.1667, 0.8333, 0.2281], ["Ga", 0.0, 0.0, 0.2281], ["Ga", 0.1667, 0.3333, 0.2281], ["Ga", 0.3333, 0.6667, 0.2281], ["Ga", 0.3333, 0.1667, 0.2281], ["Ga", 0.5, 0.5, 0.2281], ["Ga", 0.6667, 0.8333, 0.2281], ["Ga", 0.5, 0.0, 0.2281], ["Ga", 0.6667, 0.3333, 0.2281], ["Ga", 0.8333, 0.6667, 0.2281], ["Ga", 0.8333, 0.1667, 0.2281], ["N", 0.1667, 0.6667, 0.2421], ["N", 0.3333, 1.0, 0.2421], ["N", 0.1667, 0.1667, 0.2421], ["N", 0.3333, 0.5, 0.2421], ["N", 0.5, 0.8333, 0.2421], ["N", 0.5, 0.3333, 0.2421], ["N", 0.6667, 0.6667, 0.2421], ["N", 0.8333, 1.0, 0.2421], ["N", 0.6667, 0.1667, 0.2421], ["N", 0.8333, 0.5, 0.2421], ["N", 0.0, 0.8333, 0.2421], ["N", 1.0, 0.3333, 0.2421], ["H", 0.3333, 1.0, 0.2645], ["H", 0.1667, 0.1667, 0.2645], ["H", 0.3333, 0.5, 0.2645], ["H", 0.5, 0.8333, 0.2645], ["H", 0.6667, 0.6667, 0.2645], ["H", 0.6667, 0.1667, 0.2645], ["H", 0.8333, 0.5, 0.2645], ["H", 0.0, 0.8333, 0.2645], ["H", 1.0, 0.3333, 0.2645], ["Ti", 0.5041, 0.2256, 0.6775], ["O", 0.7137, 0.7468, 0.7578], ["Si", 0.2121, 0.4522, 0.6809], ["O", 0.6302, 0.8178, 0.9627], ["N", 0.2388, 0.1751, 0.9059], ["O", 0.5196, 0.555, 0.651], ["O", 0.9468, 0.9737, 0.7617], ["O", 0.4094, 0.9947, 0.8204], ["N", 0.4329, 0.7091, 0.7607], ["Ti", 0.6358, 0.131, 0.8692], ["O", 0.7917, 0.6381, 0.6575], ["O", 0.2392, 0.1236, 0.7661], ["O", 0.1457, 0.8878, 0.8006], ["Si", 0.2361, 0.5189, 0.8789], ["O", 0.5466, 0.6025, 0.801], ["O", 0.2984, 0.479, 0.8504], ["Si", 0.6857, 0.1687, 0.9453], ["Ti", 0.0082, 0.615, 0.7339], ["Si", 0.514, 0.3124, 0.9485], ["O", 0.5138, 0.3579, 0.9146], ["O", 0.0075, 0.2437, 0.7401], ["Si", 0.971, 0.1695, 0.9433], ["N", 0.8498, 0.2154, 0.7917], ["N", 0.2086, 0.0365, 0.8515], ["O", 0.952, 0.0132, 0.9572], ["O", 0.783, 0.2335, 0.7095], ["Ti", 0.3363, 0.7842, 0.7317], ["O", 0.0069, 0.5693, 0.963], ["N", 0.0557, 0.4312, 0.8793], ["Si", 0.8978, 0.8682, 0.9339], ["O", 0.7802, 0.0271, 0.8667], ["O", 0.8221, 0.4715, 0.8879], ["O", 0.0465, 0.3864, 0.6914], ["O", 0.3563, 0.7382, 0.817], ["Si", 0.1669, 0.1557, 0.6765], ["O", 0.8587, 0.5453, 0.7065], ["O", 0.184, 0.3071, 0.6598], ["Ti", 0.9504, 0.2473, 0.871], ["O", 0.946, 0.9358, 0.8549], ["O", 0.3346, 0.946, 0.9071], ["Si", 0.8288, 0.5213, 0.6725], ["O", 0.0023, 0.038, 0.6611], ["O", 0.4864, 0.4389, 0.9616], ["O", 0.0117, 0.6992, 0.8507], ["Ti", 0.0407, 0.8572, 0.8332], ["Ti", 0.5241, 0.3755, 0.7803], ["O", 0.8089, 0.1132, 0.6537], ["O", 0.6336, 0.5262, 0.8589], ["N", 0.6366, 0.9571, 0.8117], ["N", 0.1599, 0.6835, 0.7071], ["Ti", 0.0942, 0.1364, 0.7515], ["Ti", 0.6478, 0.0423, 0.7161], ["Si", 0.4732, 0.8926, 0.8273], ["Si", 0.9436, 0.3167, 0.7191], ["Si", 0.0187, 0.7038, 0.947], ["O", 0.6207, 0.6243, 0.7022], ["Ti", 0.0202, 0.3517, 0.78], ["N", 0.3829, 0.2965, 0.8127], ["O", 0.1304, 0.2842, 0.9568], ["O", 0.9727, 0.167, 0.9083], ["Si", 0.3763, 0.837, 0.8916], ["O", 0.1985, 0.8161, 0.6541], ["N", 0.2949, 0.9307, 0.7455], ["Si", 0.3003, 0.6545, 0.7858], ["N", 0.1835, 0.6869, 0.7673], ["N", 0.1785, 0.1327, 0.7123], ["O", 0.0868, 0.2218, 0.8509], ["Si", 0.6557, 0.6675, 0.6686], ["O", 0.7017, 0.373, 0.6603], ["N", 0.2487, 0.6777, 0.8833], ["O", 0.159, 0.8545, 0.9591], ["N", 0.6605, 0.7703, 0.8515], ["Si", 0.158, 0.828, 0.7691], ["Si", 0.8735, 0.8082, 0.7695], ["Si", 0.8263, 0.9946, 0.6707], ["O", 0.7722, 0.849, 0.9133], ["O", 0.9634, 0.4322, 0.7447], ["Ti", 0.1003, 0.0818, 0.8733], ["O", 0.3552, 0.7348, 0.9633], ["Ti", 0.7805, 0.9166, 0.8303], ["N", 0.9849, 0.7534, 0.7552], ["O", 0.4975, 0.1165, 0.7049], ["N", 0.8801, 0.7309, 0.9552], ["Ti", 0.6396, 0.4027, 0.8819], ["O", 0.6241, 0.2012, 0.7991], ["N", 0.3499, 0.1675, 0.9559], ["O", 0.9806, 0.4654, 0.8048], ["O", 0.7017, 0.4721, 0.8032], ["O", 0.4855, 0.8774, 0.7069], ["N", 0.8524, 0.7922, 0.8083], ["Ti", 0.3872, 0.1399, 0.8329], ["O", 0.1081, 0.239, 0.7904], ["Ti", 0.688, 0.6164, 0.8232], ["N", 0.6485, 0.2914, 0.9595], ["Ti", 0.3052, 0.3304, 0.927], ["O", 0.2301, 0.4874, 0.7934], ["Si", 0.1534, 0.67, 0.6703], ["O", 0.5112, 0.138, 0.6429], ["N", 0.8036, 0.2616, 0.8512], ["Ti", 0.0223, 0.5923, 0.8809], ["Ti", 0.239, 0.0197, 0.9263], ["O", 0.4974, 0.829, 0.9149], ["N", 0.5357, 0.2225, 0.862], ["O", 0.2935, 0.1482, 0.6584], ["O", 0.043, 0.9331, 0.9143], ["Si", 0.5468, 0.6488, 0.7657], ["Si", 0.5069, 0.839, 0.9504], ["O", 0.6711, 0.1511, 0.9102], ["Ti", 0.802, 0.3442, 0.8142], ["N", 0.4979, 0.4872, 0.7511], ["Si", 0.6787, 0.0942, 0.7883], ["N", 0.5036, 0.9146, 0.8651], ["O", 0.5513, 0.0079, 0.9599], ["O", 0.0421, 0.6956, 0.9129], ["O", 0.4783, 0.3501, 0.6989], ["N", 0.7214, 0.8331, 0.6559], ["O", 0.5021, 0.2466, 0.755], ["N", 0.23, 0.5803, 0.6558], ["N", 0.8376, 0.1835, 0.9586], ["O", 0.7877, 0.9967, 0.7045], ["Si", 0.47, 0.4832, 0.7137], ["O", 0.2963, 0.4656, 0.9071], ["Ti", 0.2459, 0.3503, 0.8192], ["Ti", 0.3389, 0.115, 0.7358], ["Ti", 0.6589, 0.8647, 0.8841], ["O", 0.9801, 0.5601, 0.6562], ["O", 0.6357, 0.0373, 0.7548], ["N", 0.327, 0.4876, 0.7062]]}, "definitions": "The barrier for holes is the channel's valence edge less the insulator's, and that for electrons is the insulator's conduction edge less the channel's. By our own rule, the glass's valence edge passes over one filled level for every 20 anions, which in oxides usually puts it 0.2 to 0.7 eV under the highest, and with nitrogen can put it further. Its conduction edge passes over up to as many empty levels that are spread over fewer than ten atoms.", "run_times": ["r²SCAN and HSE06 on the channel's crystal (4 atoms): 11 s on 16 vCPUs (Intel Xeon).", "melt, quench and vibrations of the glass with PET-MAD, 6 runs (115 atoms): 1,496 to 3,101 s each on 4 vCPUs (AMD EPYC).", "r²SCAN relaxation of the glass in the DFT code, 6 runs (115 atoms): 349 to 1,073 s each on 16 vCPUs (Intel Xeon).", "levels of the glass in the DFT code, once with HSE06 and twice with dielectric-dependent PBE0, 6 runs (115 atoms): 582 to 804 s each on 16 vCPUs (Intel Xeon).", "melt and quench of the insulator on the channel with PET-MAD, 10 runs (296 atoms): 568 to 1,846 s each on 16 vCPUs (AMD EPYC, Intel Xeon).", "r²SCAN relaxation of the stack in the DFT code, 10 runs (386 atoms): 430 to 943 s each on 16 vCPUs (Intel Xeon)."]}